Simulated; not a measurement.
{"formula": "YFe3Si2", "space_group": "P6/mmm", "property": "orbital make-up of the electronic states", "method": {"name": "r²SCAN, with Löwdin's projections of the states", "program": "our DFT code", "known_error": "In our tests on 61 crystals, our DFT code and VASP agreed within 0.05 eV on a centre and 1 point on a share nine times in ten, but another choice of orbitals often changes a share by 10 to 60% of itself, and typically moves a centre by 0.1 eV, or by 0.3 for an early metal's d and 0.7 for a metal's p."}, "notes": ["Our DFT code projects the states on free atoms' orbitals, made orthogonal by Löwdin's method, and our own script averages over energy, so counts and shares are approximate.", "A shell's centre is the mean energy of the middle 80% of its filled states, over all its element's atoms, and its marks are the means around their 10% and 90% points. Its count includes its share of the bonds, so a formally empty shell has one too.", "Energies are from the Fermi level, and states are counted down to −12 eV, or −17 for Y 4d and Si 3p. A shell may have gaps between its marks, so its centre is a mean and needn't be a level. Weight in a distant band can pull a mark far out, and the centre too.", "Densities of states are of both spins, and are converged to about 5%, except beside narrow peaks and in dips. Those at the Fermi level are averaged over about 0.1 eV, so beside a steep edge they take in its tail.", "The rest of the states lies in shells that aren't named, such as most elements' outer s, or in no orbital, as between the atoms. Most metals' empty p shells aren't projected on, so their neighbours' counts and shares take in part of that weight.", "The d shell of Y is wide enough to take in part of the neighbours' states, so its weight in the filled states and at the Fermi level can be too high.", "The remaining notes are on the crystal's structure and ground state.", "r²SCAN puts the magnetic metals Cr, Fe and Co too low in energy beside many of their compounds, so one that has been made can seem unstable, most of all where that element is among its competing phases.", "r²SCAN can give a metal moments that are too large, or that the real one lacks, and can choose the wrong order."], "values": {"filled_shells": {"Y 4d": {"electrons_per_atom": 2.3, "centre_eV": -2.51, "lower_mark_eV": -7.7, "upper_mark_eV": -0.4}, "Fe 3d": {"electrons_per_atom": 6.8, "centre_eV": -2.56, "lower_mark_eV": -4.5, "upper_mark_eV": -0.9}, "Si 3p": {"electrons_per_atom": 3.0, "centre_eV": -3.89, "lower_mark_eV": -6.8, "upper_mark_eV": -1.1}}, "states_at_the_fermi_level_per_eV_per_atom": 0.2, "mean_states_per_eV_per_atom_in_ranges_from_the_fermi_level": {"−1.5 to 0 eV": 0.8, "−0.3 to 0 eV": 0.35, "0 to 0.3 eV": 0.36, "0 to 1.5 eV": 0.73}, "shares_at_the_fermi_level_percent": {"Fe 3d": 60, "Y 4d": 18, "Si 3p": 14, "the rest": 8}, "states_at_the_fermi_level_per_eV_per_atom_of_its_element": {"Y 4d": 0.22, "Fe 3d": 0.24, "Si 3p": 0.085}}, "structure": {"cell": {"a": 5.119, "c": 3.793}, "sites": [["Y", "1a", 0, 0, 0], ["Fe", "3g", 0.5, 0, 0.5], ["Si", "2c", "1/3", "2/3", 0]], "relaxed_in": "r²SCAN", "starting_structure": "a calculated one from the Alexandria database"}, "ground_state": {"method": "r²SCAN", "program": "our DFT code", "energy_above_hull_meV_per_atom": 35, "magnetic_order": "antiferromagnetic"}, "notes_on_the_results": {"notes": ["Within 1.5 eV of the Fermi level the density of states, per eV and atom and averaged over about 0.1 eV, is highest (1.78) at +1.15 eV. It stays above half of that from +0.98 to +1.33 eV. Within 1.5 eV of the Fermi level it is lowest (0.19) at −0.05 eV.", "The remaining notes are on the crystal's structure and ground state.", "The crystal lies 35 meV per atom above another structure of this formula, one from Alexandria in space group P6_3/mmc."]}, "run_times": {"this_property": ["Our DFT code, r²SCAN single point with density of states (12 atoms, 320 k-points, 2,025-point k-mesh for the density of states, spin-polarised): 33 s on 16 vCPUs (Intel Xeon)."]}}